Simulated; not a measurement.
{"formula": "Zr5Fe4Ir", "space_group": "P4/mmm", "property": "Bader charges", "method": {"name": "r²SCAN, with Bader's analysis of the density", "program": "our DFT code", "known_error": "In our tests on over 100 crystals, our DFT code's and VASP's mean charges of an element differed by 0.01 e in the median, and by about 0.3 e at most, in perchlorates, where our DFT code's match a calculation with all the electrons."}, "notes": ["Sites are numbered by element in the order of the structure's list, and are given only where an element's atoms differ by 0.05 e or more.", "A Bader charge is not an oxidation state: in a salt it's usually smaller, and in an alloy it also counts how the atoms share the space.", "Our own script averages the atoms' charges, and gives any maximum of the density on a bond between two like atoms of a non-metal or metalloid to those atoms.", "Electrons between the atoms, as in an electride, count as an atom's unless the density has a maximum there.", "The values leave out spin–orbit coupling.", "The remaining notes are on the crystal's structure and ground state.", "r²SCAN puts the magnetic metals Cr, Fe and Co too low in energy beside many of their compounds, so one that has been made can seem unstable, most of all where that element is among its competing phases.", "r²SCAN can give a metal moments that are too large, or that the real one lacks, and can choose the wrong order."], "caution": "The crystal's structure or ground state is in some doubt; see the notes after the results.", "structure": {"cell": {"a": 3.227, "c": 16.231}, "sites": [["Zr", "1a", 0, 0, 0], ["Zr", "2g", 0, 0, 0.1999], ["Zr", "2g", 0, 0, 0.395], ["Ir", "1d", 0.5, 0.5, 0.5], ["Fe", "2h", 0.5, 0.5, 0.0996], ["Fe", "2h", 0.5, 0.5, 0.3013]], "relaxed_in": "r²SCAN", "starting_structure": "a guess, made by putting other elements into a known structure and scaling its cell"}, "values": {"mean_charges_e": {"Zr": 1.32, "Fe": -1.2, "Ir": -1.76}, "charges_of_unlike_sites_e": {"Zr1": 1.21, "Zr2": 1.23, "Zr3": 1.46}, "mean_basin_volumes_Å3": {"Zr": 14.4, "Ir": 23.2, "Fe": 18.5}}, "ground_state": {"method": "r²SCAN", "program": "our DFT code", "energy_above_hull_meV_per_atom": 127, "magnetic_order": "ferrimagnetic", "kind_of_order_is_decided_in_this_method": false}, "notes_on_the_results": {"notes": ["The remaining notes are on the crystal's structure and ground state.", "The magnetic order is undecided, since the lowest states are too close to rank with confidence."]}, "run_times": {"this_property": ["Our DFT code, r²SCAN single point with Bader charges (10 atoms, 484 k-points, spin-polarised): 2.4 min on 4 vCPUs (AMD EPYC)."]}}